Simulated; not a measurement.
{"formula": "Sr3(BO3)2", "space_group": "Pnnm", "property": "infrared spectrum", "method": {"name": "r²SCAN, from the harmonic vibrations at Γ and the Born charges", "program": "dft", "known_error": "In our tests of r²SCAN on 200 measured infrared and Raman lines of 41 crystals, half of the frequencies were within 1.6% and nine in ten within 7%, soft ones worst, but no intensity was compared with a measurement."}, "notes": ["By symmetry, the optical modes are 8Ag + 8B1g + 7B2g + 7B3g, seen in Raman spectra alone; 6B1u + 10B2u + 10B3u, seen in infrared spectra alone; and 7Au, seen in neither.", "Only a few kinds of bond are examined in naming a mode's motion, so it may also stretch others.", "The lines are at their harmonic, transverse frequencies. Stability away from Γ wasn't calculated. Intensities are areas, averaged over directions and for a mole of the formula as it's written. A relative one has the largest as 100, and is null where symmetry forbids the line. Brackets give the direction of the field that is absorbed. Only the main shares of the kinetic energy are given.", "The remaining notes are on the crystal's structure and ground state.", "The gap in r²SCAN is typically 20 to 30% too narrow, by our tests."], "caution": "Some of these results are doubtful; see the notes after them.", "values": {"infrared_active_lines": 26, "strongest_line_cm-1": 1233, "its_intensity_km_per_mol": 2416, "total_intensity_km_per_mol": 7356, "highest_polar_longitudinal_frequency_cm-1": 1342, "lines": [{"frequency_cm-1": 56, "symmetry": "Au", "relative_intensity": null, "raman_active": false, "kinetic_energy": "Sr 84%, O 15%"}, {"frequency_cm-1": 84, "symmetry": "B2g", "relative_intensity": null, "raman_active": true, "kinetic_energy": "Sr 75%, O 24%"}, {"frequency_cm-1": 86, "symmetry": "B3u (∥ a)", "relative_intensity": 0, "raman_active": false, "kinetic_energy": "Sr 72%, O 23%"}, {"frequency_cm-1": 93, "symmetry": "B3g", "relative_intensity": null, "raman_active": true, "kinetic_energy": "Sr 93%"}, {"frequency_cm-1": 97, "symmetry": "B2u (∥ b)", "relative_intensity": 0, "raman_active": false, "kinetic_energy": "Sr 64%, O 29%"}, {"frequency_cm-1": 113, "symmetry": "B1u (∥ c)", "relative_intensity": 3, "raman_active": false, "kinetic_energy": "Sr 81%, O 16%"}, {"frequency_cm-1": 116, "symmetry": "B2u (∥ b)", "relative_intensity": 0, "raman_active": false, "kinetic_energy": "Sr 96%"}, {"frequency_cm-1": 121, "symmetry": "B2g", "relative_intensity": null, "raman_active": true, "kinetic_energy": "Sr 96%"}, {"frequency_cm-1": 123, "symmetry": "B3u (∥ a)", "relative_intensity": 0, "raman_active": false, "kinetic_energy": "Sr 85%"}, {"frequency_cm-1": 126, "symmetry": "Au", "relative_intensity": null, "raman_active": false, "kinetic_energy": "Sr 89%"}, {"frequency_cm-1": 147, "symmetry": "B3g", "relative_intensity": null, "raman_active": true, "kinetic_energy": "Sr 78%, O 17%"}, {"frequency_cm-1": 159, "symmetry": "Ag", "relative_intensity": null, "raman_active": true, "kinetic_energy": "Sr 93%"}, {"frequency_cm-1": 174, "symmetry": "B2u (∥ b)", "relative_intensity": 3, "raman_active": false, "kinetic_energy": "Sr 86%"}, {"frequency_cm-1": 175, "symmetry": "B2g", "relative_intensity": null, "raman_active": true, "kinetic_energy": "O 72%, Sr 15%", "motion": "shifts BO₃ groups"}, {"frequency_cm-1": 189, "symmetry": "B3u (∥ a)", "relative_intensity": 0, "raman_active": false, "kinetic_energy": "Sr 67%, O 27%"}, {"frequency_cm-1": 192, "symmetry": "B3g", "relative_intensity": null, "raman_active": true, "kinetic_energy": "O 72%, Sr 20%"}, {"frequency_cm-1": 193, "symmetry": "B1g", "relative_intensity": null, "raman_active": true, "kinetic_energy": "Sr 84%"}, {"frequency_cm-1": 199, "symmetry": "B1u (∥ c)", "relative_intensity": 16, "raman_active": false, "kinetic_energy": "O 53%, Sr 42%"}, {"frequency_cm-1": 209, "symmetry": "Au", "relative_intensity": null, "raman_active": false, "kinetic_energy": "O 85%", "motion": "turns BO₃ groups"}, {"frequency_cm-1": 213, "symmetry": "Ag", "relative_intensity": null, "raman_active": true, "kinetic_energy": "O 84%, B 16%", "motion": "shifts BO₃ groups"}, {"frequency_cm-1": 227, "symmetry": "B3g", "relative_intensity": null, "raman_active": true, "kinetic_energy": "O 95%", "motion": "turns BO₃ groups"}, {"frequency_cm-1": 232, "symmetry": "B2u (∥ b)", "relative_intensity": 21, "raman_active": false, "kinetic_energy": "Sr 47%, O 44%"}, {"frequency_cm-1": 235, "symmetry": "B2g", "relative_intensity": null, "raman_active": true, "kinetic_energy": "O 97%", "motion": "turns BO₃ groups"}, {"frequency_cm-1": 235, "symmetry": "B1g", "relative_intensity": null, "raman_active": true, "kinetic_energy": "O 75%", "motion": "shifts BO₃ groups"}, {"frequency_cm-1": 235, "symmetry": "B1u (∥ c)", "relative_intensity": 7, "raman_active": false, "kinetic_energy": "O 89%", "motion": "turns BO₃ groups"}, {"frequency_cm-1": 235, "symmetry": "B3u (∥ a)", "relative_intensity": 23, "raman_active": false, "kinetic_energy": "O 50%, Sr 42%"}, {"frequency_cm-1": 249, "symmetry": "B2u (∥ b)", "relative_intensity": 5, "raman_active": false, "kinetic_energy": "O 63%, Sr 27%", "motion": "shifts BO₃ groups"}, {"frequency_cm-1": 254, "symmetry": "B3u (∥ a)", "relative_intensity": 3, "raman_active": false, "kinetic_energy": "Sr 53%, O 39%"}, {"frequency_cm-1": 266, "symmetry": "B2g", "relative_intensity": null, "raman_active": true, "kinetic_energy": "O 85%", "motion": "turns BO₃ groups"}, {"frequency_cm-1": 266, "symmetry": "B3g", "relative_intensity": null, "raman_active": true, "kinetic_energy": "O 90%", "motion": "turns BO₃ groups"}, {"frequency_cm-1": 266, "symmetry": "Au", "relative_intensity": null, "raman_active": false, "kinetic_energy": "O 72%, B 22%", "motion": "shifts BO₃ groups"}, {"frequency_cm-1": 270, "symmetry": "Ag", "relative_intensity": null, "raman_active": true, "kinetic_energy": "O 83%"}, {"frequency_cm-1": 283, "symmetry": "B1g", "relative_intensity": null, "raman_active": true, "kinetic_energy": "O 95%", "motion": "turns BO₃ groups"}, {"frequency_cm-1": 291, "symmetry": "Au", "relative_intensity": null, "raman_active": false, "kinetic_energy": "O 94%", "motion": "turns BO₃ groups"}, {"frequency_cm-1": 292, "symmetry": "Ag", "relative_intensity": null, "raman_active": true, "kinetic_energy": "O 88%"}, {"frequency_cm-1": 297, "symmetry": "B2u (∥ b)", "relative_intensity": 1, "raman_active": false, "kinetic_energy": "O 88%", "motion": "turns BO₃ groups"}, {"frequency_cm-1": 299, "symmetry": "B3u (∥ a)", "relative_intensity": 2, "raman_active": false, "kinetic_energy": "O 88%", "motion": "turns BO₃ groups"}, {"frequency_cm-1": 318, "symmetry": "B1g", "relative_intensity": null, "raman_active": true, "kinetic_energy": "O 75%, B 25%", "motion": "shifts BO₃ groups"}, {"frequency_cm-1": 346, "symmetry": "B1u (∥ c)", "relative_intensity": 0, "raman_active": false, "kinetic_energy": "O 100%", "motion": "turns BO₃ groups"}, {"frequency_cm-1": 556, "symmetry": "B3g", "relative_intensity": null, "raman_active": true, "kinetic_energy": "O 93%", "motion": "bends BO₃ groups"}, {"frequency_cm-1": 562, "symmetry": "B2g", "relative_intensity": null, "raman_active": true, "kinetic_energy": "O 92%", "motion": "bends BO₃ groups"}, {"frequency_cm-1": 564, "symmetry": "Au", "relative_intensity": null, "raman_active": false, "kinetic_energy": "O 95%", "motion": "bends BO₃ groups"}, {"frequency_cm-1": 574, "symmetry": "B1u (∥ c)", "relative_intensity": 0, "raman_active": false, "kinetic_energy": "O 93%", "motion": "bends BO₃ groups"}, {"frequency_cm-1": 592, "symmetry": "B2u (∥ b)", "relative_intensity": 0, "raman_active": false, "kinetic_energy": "O 92%", "motion": "bends BO₃ groups"}, {"frequency_cm-1": 597, "symmetry": "B3u (∥ a)", "relative_intensity": 0, "raman_active": false, "kinetic_energy": "O 91%", "motion": "bends BO₃ groups"}, {"frequency_cm-1": 608, "symmetry": "Ag", "relative_intensity": null, "raman_active": true, "kinetic_energy": "O 91%", "motion": "bends BO₃ groups"}, {"frequency_cm-1": 617, "symmetry": "B1g", "relative_intensity": null, "raman_active": true, "kinetic_energy": "O 91%", "motion": "bends BO₃ groups"}, {"frequency_cm-1": 731, "symmetry": "B2u (∥ b)", "relative_intensity": 16, "raman_active": false, "kinetic_energy": "B 81%, O 19%", "motion": "bends BO₃ groups"}, {"frequency_cm-1": 732, "symmetry": "B3u (∥ a)", "relative_intensity": 0, "raman_active": false, "kinetic_energy": "B 81%, O 19%", "motion": "bends BO₃ groups"}, {"frequency_cm-1": 774, "symmetry": "Ag", "relative_intensity": null, "raman_active": true, "kinetic_energy": "B 76%, O 24%", "motion": "bends BO₃ groups"}, {"frequency_cm-1": 776, "symmetry": "B1g", "relative_intensity": null, "raman_active": true, "kinetic_energy": "B 75%, O 25%", "motion": "bends BO₃ groups"}, {"frequency_cm-1": 889, "symmetry": "B3u (∥ a)", "relative_intensity": 0, "raman_active": false, "kinetic_energy": "O 100%", "motion": "stretches B–O symmetrically"}, {"frequency_cm-1": 892, "symmetry": "B2u (∥ b)", "relative_intensity": 0, "raman_active": false, "kinetic_energy": "O 100%", "motion": "stretches B–O symmetrically"}, {"frequency_cm-1": 899, "symmetry": "Ag", "relative_intensity": null, "raman_active": true, "kinetic_energy": "O 99%", "motion": "stretches B–O symmetrically"}, {"frequency_cm-1": 903, "symmetry": "B1g", "relative_intensity": null, "raman_active": true, "kinetic_energy": "O 99%", "motion": "stretches B–O symmetrically"}, {"frequency_cm-1": 1145, "symmetry": "B2g", "relative_intensity": null, "raman_active": true, "kinetic_energy": "B 74%, O 26%", "motion": "stretches B–O antisymmetrically"}, {"frequency_cm-1": 1160, "symmetry": "B1u (∥ c)", "relative_intensity": 91, "raman_active": false, "kinetic_energy": "B 76%, O 24%", "motion": "stretches B–O antisymmetrically"}, {"frequency_cm-1": 1166, "symmetry": "B3g", "relative_intensity": null, "raman_active": true, "kinetic_energy": "B 74%, O 26%", "motion": "stretches B–O antisymmetrically"}, {"frequency_cm-1": 1225, "symmetry": "Ag", "relative_intensity": null, "raman_active": true, "kinetic_energy": "B 76%, O 24%", "motion": "stretches B–O antisymmetrically"}, {"frequency_cm-1": 1233, "symmetry": "B3u (∥ a)", "relative_intensity": 100, "raman_active": false, "kinetic_energy": "B 76%, O 24%", "motion": "stretches B–O antisymmetrically"}, {"frequency_cm-1": 1235, "symmetry": "B2u (∥ b)", "relative_intensity": 8, "raman_active": false, "kinetic_energy": "B 77%, O 23%", "motion": "stretches B–O antisymmetrically"}, {"frequency_cm-1": 1243, "symmetry": "B1g", "relative_intensity": null, "raman_active": true, "kinetic_energy": "B 75%, O 25%", "motion": "stretches B–O antisymmetrically"}, {"frequency_cm-1": 1256, "symmetry": "Au", "relative_intensity": null, "raman_active": false, "kinetic_energy": "B 72%, O 28%", "motion": "stretches B–O antisymmetrically"}]}, "structure": {"cell": {"a": 5.011, "b": 6.572, "c": 9.711}, "sites": [["Sr", "2a", 0, 0, 0], ["Sr", "4f", 0, 0.5, 0.188], ["B", "4g", 0.4686, 0.2622, 0], ["O", "4g", 0.265, 0.6856, 0], ["O", "8h", 0.167, 0.7261, 0.377]], "relaxed_in": "r²SCAN", "starting_structure": "a guess, made by putting other elements into another crystal's structure, and relaxing or resizing it with learned potentials"}, "ground_state": {"method": "r²SCAN", "program": "dft", "energy_above_hull_meV_per_atom": 59, "magnetic_order": "none"}, "notes_on_the_results": {"notes": ["The second strongest line, at 1160 cm⁻¹, is 91% as strong as the strongest, so a small error could make them change places.", "The Born charges, as means over directions and each element's atoms, are 2.43 for Sr, 1.98 for B and −1.88 for O. A line's dipole needn't follow from the mean Born charges, since their principal values run from 1.88 to 2.88 for Sr, from 0.62 to 2.83 for B and from −2.67 to −1.45 for O.", "The remaining notes are on the crystal's structure and ground state.", "The crystal lies 59 meV per atom above another structure of this formula, a measured one (COD 1100067) in space group R-3c."]}, "run_times": {"this_property": ["r²SCAN DFPT Γ-point phonons, permittivity and Born charges with their ground state (22 atoms, 36 k-points, further k-points of its own for the field's response): 46 s on 16 vCPUs (Intel Xeon)."]}}